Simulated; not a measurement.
{"material": "amorphous Lu₀.₉Ti₀.₁O₁.₅₅ on GaN", "family": "amorphous insulators on GaN and silicon carbide", "design": {"channel": "GaN", "host": "Lu", "guest": "Ti", "share": 0.1, "nitrogen": 0}, "what": "one periodic stack of amorphous Lu₀.₉Ti₀.₁O₁.₅₅ and GaN(0001), with two interfaces", "formula": "Ga120Lu36Ti4H18N120O71", "method": "Quenched from the melt with the learned potential PET-MAD, and partly relaxed in r²SCAN with the channel's inner planes held. The barriers use this stack's line-up, HSE06 edges for the channel, and dielectric-dependent PBE0 edges for the vibrating glass. The channel is two mirrored halves, whose backs are capped with hydrogen and face each other across a gap.", "check_against_measurements": {"summary": "Barriers for holes were compared with 18 photoemission values from three groups, mostly of simple oxides on GaN. A change of insulator within one group's values was 0.63 eV off, against 1.03 eV for predicting no change, but among the metal oxides alone it was hardly better than predicting no change. Barriers for electrons failed the same check (1.6 eV off, no better than no change), and oxynitrides, the interface's own dipole and the other properties are unchecked.", "properties": {"barrier for holes": {"bar": "missed, with an error in a change of 0.63 eV, where 0.5 was allowed and predicting no change gives 1.03", "least_change_taken_as_resolved": "0.65 eV"}}, "failed": {"barrier for electrons": "an error in a change of 1.63 eV, against a bar of 0.50 and 1.60 for predicting no change"}}, "known_limit": "Against 12 measured cases on GaN and SiC, ten of this method's conduction edges were within about 0.8 eV, as often high as low. MgO's was about 3 eV too low, and that of an oxide of Al and Ti 1.5 eV too high. So a change in the barrier for electrons between insulators was no better than predicting none.", "caveats": ["By our own rule, a cell is partly crystallised if its cations' strongest Bragg peak is over half a perfect crystal's. Glassy ones have 0.15 to 0.4 of it, and some lie between.", "The hybrid's gaps of these glasses can miss those of real films by about 2 eV either way. Silica's is 9.9 eV against a measured 8.9 (Afanas'ev and Stesmans, 2000), and MgO's barriers on GaN are 2.3 eV for holes and 0.1 for electrons, against a measured 1.2 and 2.8 (Supardan and colleagues, 2019)."], "quench_ps": 13.8, "partly_crystallised": false, "strongest_bragg_peak_of_the_cations": 0.407, "barriers_ev": {"electrons": 1.769, "holes": 0.744}, "r2scan_gap_at_one_k_point_ev": 2.101, "largest_force_left_ev_angstrom": 0.052, "structure_from_learned_potential": {"lattice_angstrom": [[9.567, 5.524, 0.0], [-9.567, 5.524, 0.0], [0.0, 0.0, 45.152]], "sites_fractional": [["Ga", 0.9956, 0.4995, 0.6145], ["Ga", 0.1632, 0.8388, 0.6242], ["Ga", 0.9977, 0.006, 0.6221], ["Ga", 0.1652, 0.3369, 0.6252], ["Ga", 0.3345, 0.6688, 0.6134], ["Ga", 0.3281, 0.1595, 0.6188], ["Ga", 0.4989, 0.4958, 0.6208], ["Ga", 0.6639, 0.8341, 0.6206], ["Ga", 0.4966, 0.0038, 0.6216], ["Ga", 0.6683, 0.338, 0.6227], ["Ga", 0.8318, 0.6704, 0.624], ["Ga", 0.8263, 0.1668, 0.6203], ["N", 0.1649, 0.6687, 0.6085], ["N", 0.3276, 0.9927, 0.6058], ["N", 0.1636, 0.1731, 0.6074], ["N", 0.3312, 0.4997, 0.6074], ["N", 0.4982, 0.8371, 0.6064], ["N", 0.4991, 0.3301, 0.6069], ["N", 0.6646, 0.6656, 0.6076], ["N", 0.8296, 0.0013, 0.6064], ["N", 0.6621, 0.17, 0.6064], ["N", 0.8333, 0.5063, 0.6069], ["N", 0.9972, 0.8361, 0.6083], ["N", 0.0002, 0.3346, 0.608], ["Ga", 0.1662, 0.669, 0.5627], ["Ga", 0.3327, 0.9988, 0.5635], ["Ga", 0.1656, 0.1672, 0.5643], ["Ga", 0.3329, 0.4973, 0.5634], ["Ga", 0.5023, 0.8364, 0.5628], ["Ga", 0.5003, 0.3324, 0.5639], ["Ga", 0.667, 0.6666, 0.5643], ["Ga", 0.8335, 0.0, 0.5638], ["Ga", 0.6658, 0.1673, 0.5638], ["Ga", 0.8308, 0.5008, 0.5632], ["Ga", 0.9994, 0.8338, 0.5649], ["Ga", 0.0005, 0.3314, 0.5636], ["N", 0.0, 0.5, 0.5497], ["N", 0.1667, 0.8333, 0.5497], ["N", 0.0, 0.0, 0.5497], ["N", 0.1667, 0.3333, 0.5497], ["N", 0.3333, 0.6667, 0.5497], ["N", 0.3333, 0.1667, 0.5497], ["N", 0.5, 0.5, 0.5497], ["N", 0.6667, 0.8333, 0.5497], ["N", 0.5, 0.0, 0.5497], ["N", 0.6667, 0.3333, 0.5497], ["N", 0.8333, 0.6667, 0.5497], ["N", 0.8333, 0.1667, 0.5497], ["Ga", 0.0, 0.5, 0.5064], ["Ga", 0.1667, 0.8333, 0.5064], ["Ga", 0.0, 0.0, 0.5064], ["Ga", 0.1667, 0.3333, 0.5064], ["Ga", 0.3333, 0.6667, 0.5064], ["Ga", 0.3333, 0.1667, 0.5064], ["Ga", 0.5, 0.5, 0.5064], ["Ga", 0.6667, 0.8333, 0.5064], ["Ga", 0.5, 0.0, 0.5064], ["Ga", 0.6667, 0.3333, 0.5064], ["Ga", 0.8333, 0.6667, 0.5064], ["Ga", 0.8333, 0.1667, 0.5064], ["N", 0.1667, 0.6667, 0.4922], ["N", 0.3333, 1.0, 0.4922], ["N", 0.1667, 0.1667, 0.4922], ["N", 0.3333, 0.5, 0.4922], ["N", 0.5, 0.8333, 0.4922], ["N", 0.5, 0.3333, 0.4922], ["N", 0.6667, 0.6667, 0.4922], ["N", 0.8333, 1.0, 0.4922], ["N", 0.6667, 0.1667, 0.4922], ["N", 0.8333, 0.5, 0.4922], ["N", 0.0, 0.8333, 0.4922], ["N", 1.0, 0.3333, 0.4922], ["Ga", 0.1667, 0.6667, 0.4488], ["Ga", 0.3333, 1.0, 0.4488], ["Ga", 0.1667, 0.1667, 0.4488], ["Ga", 0.3333, 0.5, 0.4488], ["Ga", 0.5, 0.8333, 0.4488], ["Ga", 0.5, 0.3333, 0.4488], ["Ga", 0.6667, 0.6667, 0.4488], ["Ga", 0.8333, 1.0, 0.4488], ["Ga", 0.6667, 0.1667, 0.4488], ["Ga", 0.8333, 0.5, 0.4488], ["Ga", 0.0, 0.8333, 0.4488], ["Ga", 1.0, 0.3333, 0.4488], ["N", 0.0, 0.5, 0.4347], ["N", 0.1667, 0.8333, 0.4347], ["N", 0.0, 0.0, 0.4347], ["N", 0.1667, 0.3333, 0.4347], ["N", 0.3333, 0.6667, 0.4347], ["N", 0.3333, 0.1667, 0.4347], ["N", 0.5, 0.5, 0.4347], ["N", 0.6667, 0.8333, 0.4347], ["N", 0.5, 0.0, 0.4347], ["N", 0.6667, 0.3333, 0.4347], ["N", 0.8333, 0.6667, 0.4347], ["N", 0.8333, 0.1667, 0.4347], ["Ga", 0.0, 0.5, 0.3913], ["Ga", 0.1667, 0.8333, 0.3913], ["Ga", 0.0, 0.0, 0.3913], ["Ga", 0.1667, 0.3333, 0.3913], ["Ga", 0.3333, 0.6667, 0.3913], ["Ga", 0.3333, 0.1667, 0.3913], ["Ga", 0.5, 0.5, 0.3913], ["Ga", 0.6667, 0.8333, 0.3913], ["Ga", 0.5, 0.0, 0.3913], ["Ga", 0.6667, 0.3333, 0.3913], ["Ga", 0.8333, 0.6667, 0.3913], ["Ga", 0.8333, 0.1667, 0.3913], ["N", 0.1667, 0.6667, 0.3771], ["N", 0.3333, 1.0, 0.3771], ["N", 0.1667, 0.1667, 0.3771], ["N", 0.3333, 0.5, 0.3771], ["N", 0.5, 0.8333, 0.3771], ["N", 0.5, 0.3333, 0.3771], ["N", 0.6667, 0.6667, 0.3771], ["N", 0.8333, 1.0, 0.3771], ["N", 0.6667, 0.1667, 0.3771], ["N", 0.8333, 0.5, 0.3771], ["N", 0.0, 0.8333, 0.3771], ["N", 1.0, 0.3333, 0.3771], ["H", 0.3333, 1.0, 0.3546], ["H", 0.1667, 0.1667, 0.3546], ["H", 0.3333, 0.5, 0.3546], ["H", 0.5, 0.8333, 0.3546], ["H", 0.6667, 0.6667, 0.3546], ["H", 0.6667, 0.1667, 0.3546], ["H", 0.8333, 0.5, 0.3546], ["H", 0.0, 0.8333, 0.3546], ["H", 1.0, 0.3333, 0.3546], ["Ga", 0.005, 0.4989, 0.9987], ["Ga", 0.1676, 0.835, 0.0027], ["Ga", 0.0002, 0.9997, 0.0017], ["Ga", 0.162, 0.3262, 0.9992], ["Ga", 0.3336, 0.6633, 0.9998], ["Ga", 0.334, 0.1659, 0.0092], ["Ga", 0.5025, 0.5063, 0.9994], ["Ga", 0.6732, 0.8439, 0.9984], ["Ga", 0.4997, 0.9988, 0.0016], ["Ga", 0.6681, 0.3336, 0.9981], ["Ga", 0.8378, 0.6715, 0.9987], ["Ga", 0.8312, 0.1718, 0.0005], ["N", 0.168, 0.6665, 0.0143], ["N", 0.3352, 0.0006, 0.0167], ["N", 0.1673, 0.1656, 0.0156], ["N", 0.3314, 0.4953, 0.0136], ["N", 0.501, 0.831, 0.0139], ["N", 0.5023, 0.3365, 0.0133], ["N", 0.6709, 0.6726, 0.0131], ["N", 0.8363, 0.0068, 0.0148], ["N", 0.6636, 0.169, 0.0148], ["N", 0.8351, 0.501, 0.0121], ["N", 0.9999, 0.8332, 0.0154], ["N", 0.0004, 0.3337, 0.0147], ["Ga", 0.1666, 0.6655, 0.0575], ["Ga", 0.3338, 0.9984, 0.0595], ["Ga", 0.1647, 0.1669, 0.0589], ["Ga", 0.3329, 0.4992, 0.057], ["Ga", 0.5005, 0.8323, 0.0572], ["Ga", 0.5031, 0.3363, 0.058], ["Ga", 0.6681, 0.6685, 0.0568], ["Ga", 0.8329, 0.0007, 0.0576], ["Ga", 0.6667, 0.1674, 0.0576], ["Ga", 0.8343, 0.5005, 0.0564], ["Ga", 0.9993, 0.8328, 0.0581], ["Ga", 0.9999, 0.3336, 0.0575], ["N", 0.0, 0.5, 0.0717], ["N", 0.1667, 0.8333, 0.0717], ["N", 0.0, 0.0, 0.0717], ["N", 0.1667, 0.3333, 0.0717], ["N", 0.3333, 0.6667, 0.0717], ["N", 0.3333, 0.1667, 0.0717], ["N", 0.5, 0.5, 0.0717], ["N", 0.6667, 0.8333, 0.0717], ["N", 0.5, 0.0, 0.0717], ["N", 0.6667, 0.3333, 0.0717], ["N", 0.8333, 0.6667, 0.0717], ["N", 0.8333, 0.1667, 0.0717], ["Ga", 0.0, 0.5, 0.115], ["Ga", 0.1667, 0.8333, 0.115], ["Ga", 0.0, 0.0, 0.115], ["Ga", 0.1667, 0.3333, 0.115], ["Ga", 0.3333, 0.6667, 0.115], ["Ga", 0.3333, 0.1667, 0.115], ["Ga", 0.5, 0.5, 0.115], ["Ga", 0.6667, 0.8333, 0.115], ["Ga", 0.5, 0.0, 0.115], ["Ga", 0.6667, 0.3333, 0.115], ["Ga", 0.8333, 0.6667, 0.115], ["Ga", 0.8333, 0.1667, 0.115], ["N", 0.1667, 0.6667, 0.1292], ["N", 0.3333, 1.0, 0.1292], ["N", 0.1667, 0.1667, 0.1292], ["N", 0.3333, 0.5, 0.1292], ["N", 0.5, 0.8333, 0.1292], ["N", 0.5, 0.3333, 0.1292], ["N", 0.6667, 0.6667, 0.1292], ["N", 0.8333, 1.0, 0.1292], ["N", 0.6667, 0.1667, 0.1292], ["N", 0.8333, 0.5, 0.1292], ["N", 0.0, 0.8333, 0.1292], ["N", 1.0, 0.3333, 0.1292], ["Ga", 0.1667, 0.6667, 0.1726], ["Ga", 0.3333, 1.0, 0.1726], ["Ga", 0.1667, 0.1667, 0.1726], ["Ga", 0.3333, 0.5, 0.1726], ["Ga", 0.5, 0.8333, 0.1726], ["Ga", 0.5, 0.3333, 0.1726], ["Ga", 0.6667, 0.6667, 0.1726], ["Ga", 0.8333, 1.0, 0.1726], ["Ga", 0.6667, 0.1667, 0.1726], ["Ga", 0.8333, 0.5, 0.1726], ["Ga", 0.0, 0.8333, 0.1726], ["Ga", 1.0, 0.3333, 0.1726], ["N", 0.0, 0.5, 0.1867], ["N", 0.1667, 0.8333, 0.1867], ["N", 0.0, 0.0, 0.1867], ["N", 0.1667, 0.3333, 0.1867], ["N", 0.3333, 0.6667, 0.1867], ["N", 0.3333, 0.1667, 0.1867], ["N", 0.5, 0.5, 0.1867], ["N", 0.6667, 0.8333, 0.1867], ["N", 0.5, 0.0, 0.1867], ["N", 0.6667, 0.3333, 0.1867], ["N", 0.8333, 0.6667, 0.1867], ["N", 0.8333, 0.1667, 0.1867], ["Ga", 0.0, 0.5, 0.2301], ["Ga", 0.1667, 0.8333, 0.2301], ["Ga", 0.0, 0.0, 0.2301], ["Ga", 0.1667, 0.3333, 0.2301], ["Ga", 0.3333, 0.6667, 0.2301], ["Ga", 0.3333, 0.1667, 0.2301], ["Ga", 0.5, 0.5, 0.2301], ["Ga", 0.6667, 0.8333, 0.2301], ["Ga", 0.5, 0.0, 0.2301], ["Ga", 0.6667, 0.3333, 0.2301], ["Ga", 0.8333, 0.6667, 0.2301], ["Ga", 0.8333, 0.1667, 0.2301], ["N", 0.1667, 0.6667, 0.2443], ["N", 0.3333, 1.0, 0.2443], ["N", 0.1667, 0.1667, 0.2443], ["N", 0.3333, 0.5, 0.2443], ["N", 0.5, 0.8333, 0.2443], ["N", 0.5, 0.3333, 0.2443], ["N", 0.6667, 0.6667, 0.2443], ["N", 0.8333, 1.0, 0.2443], ["N", 0.6667, 0.1667, 0.2443], ["N", 0.8333, 0.5, 0.2443], ["N", 0.0, 0.8333, 0.2443], ["N", 1.0, 0.3333, 0.2443], ["H", 0.3333, 1.0, 0.2669], ["H", 0.1667, 0.1667, 0.2669], ["H", 0.3333, 0.5, 0.2669], ["H", 0.5, 0.8333, 0.2669], ["H", 0.6667, 0.6667, 0.2669], ["H", 0.6667, 0.1667, 0.2669], ["H", 0.8333, 0.5, 0.2669], ["H", 0.0, 0.8333, 0.2669], ["H", 1.0, 0.3333, 0.2669], ["Lu", 0.8947, 0.2449, 0.8704], ["Lu", 0.5755, 0.68, 0.806], ["O", 0.7142, 0.3679, 0.6621], ["O", 0.8785, 0.6771, 0.8617], ["O", 0.7059, 0.8762, 0.9582], ["O", 0.773, 0.1842, 0.7872], ["O", 0.9601, 0.4854, 0.7688], ["O", 0.6427, 0.8288, 0.6606], ["Ti", 0.6349, 0.0802, 0.8227], ["O", 0.5135, 0.2538, 0.768], ["O", 0.7535, 0.0904, 0.902], ["Lu", 0.6993, 0.4335, 0.8672], ["O", 0.5266, 0.461, 0.8517], ["Lu", 0.3222, 0.9817, 0.6916], ["O", 0.806, 0.175, 0.9603], ["O", 0.7452, 0.468, 0.8184], ["Lu", 0.3158, 0.8157, 0.9372], ["O", 0.2248, 0.5672, 0.8911], ["O", 0.7735, 0.7054, 0.7935], ["O", 0.4616, 0.969, 0.7248], ["O", 0.2773, 0.6641, 0.7762], ["Ti", 0.8494, 0.8251, 0.8635], ["Lu", 0.2014, 0.0281, 0.82], ["Ti", 0.1987, 0.1981, 0.8946], ["O", 0.2306, 0.066, 0.9121], ["O", 0.4222, 0.6256, 0.7089], ["O", 0.4791, 0.9893, 0.9616], ["Lu", 0.5949, 0.1144, 0.7553], ["O", 0.4876, 0.4708, 0.6608], ["O", 0.4732, 0.2141, 0.7014], ["Lu", 0.0506, 0.8785, 0.9334], ["O", 0.6594, 0.332, 0.9562], ["O", 0.0258, 0.3105, 0.8249], ["O", 0.1331, 0.2902, 0.9597], ["O", 0.4899, 0.0122, 0.6617], ["O", 0.215, 0.8626, 0.8525], ["O", 0.0535, 0.5891, 0.8268], ["O", 0.9376, 0.0251, 0.7628], ["Lu", 0.5096, 0.3642, 0.9288], ["Lu", 0.2298, 0.4634, 0.7948], ["Lu", 0.4084, 0.5514, 0.8723], ["O", 0.6069, 0.7856, 0.7652], ["O", 0.4251, 0.4735, 0.7924], ["Lu", 0.8261, 0.5172, 0.6987], ["O", 0.503, 0.9682, 0.7917], ["Lu", 0.3135, 0.7984, 0.8156], ["O", 0.1649, 0.0264, 0.7153], ["O", 0.497, 0.9491, 0.8475], ["O", 0.0743, 0.711, 0.9151], ["O", 0.9713, 0.9315, 0.8329], ["Lu", 0.9063, 0.3106, 0.7395], ["Lu", 0.094, 0.6393, 0.873], ["O", 0.0386, 0.214, 0.8996], ["Lu", 0.8851, 0.3914, 0.8097], ["Lu", 0.5114, 0.352, 0.8101], ["O", 0.3353, 0.3764, 0.9057], ["Lu", 0.8773, 0.5265, 0.9322], ["O", 0.1886, 0.8649, 0.9632], ["O", 0.1213, 0.3518, 0.7454], ["O", 0.7568, 0.1096, 0.7199], ["O", 0.711, 0.3202, 0.7275], ["Lu", 0.43, 0.7712, 0.7402], ["O", 0.1862, 0.3634, 0.6661], ["O", 0.6463, 0.5236, 0.7201], ["Lu", 0.155, 0.1665, 0.748], ["O", 0.6901, 0.5271, 0.9098], ["Lu", 0.6054, 0.6513, 0.6882], ["O", 0.2922, 0.1177, 0.6576], ["Lu", 0.0977, 0.6889, 0.7528], ["O", 0.0053, 0.0, 0.9616], ["O", 0.3539, 0.3292, 0.7287], ["O", 0.8589, 0.6885, 0.9571], ["Ti", 0.529, 0.3413, 0.732], ["O", 0.2266, 0.7014, 0.7182], ["Lu", 0.8059, 0.8103, 0.7529], ["O", 0.8972, 0.4349, 0.8884], ["O", 0.4576, 0.9486, 0.9043], ["O", 0.4267, 0.1434, 0.8283], ["O", 0.7194, 0.2468, 0.8448], ["O", 0.6762, 0.7741, 0.8512], ["Lu", 0.9466, 0.0987, 0.8066], ["O", 0.5339, 0.7096, 0.9024], ["Lu", 0.3269, 0.2882, 0.6819], ["Lu", 0.3873, 0.0547, 0.8737], ["O", 0.7708, 0.0445, 0.8391], ["O", 0.7932, 0.8326, 0.7076], ["O", 0.5526, 0.2401, 0.8976], ["O", 0.3691, 0.6362, 0.8307], ["O", 0.8086, 0.167, 0.6598], ["Lu", 0.1795, 0.4648, 0.9343], ["O", 0.3194, 0.648, 0.9588], ["O", 0.9802, 0.4497, 0.7037], ["O", 0.1392, 0.8365, 0.7913], ["O", 0.9751, 0.0076, 0.6623], ["O", 0.1475, 0.8247, 0.6645], ["Lu", 0.1959, 0.4991, 0.7044], ["O", 0.2268, 0.1628, 0.8586], ["O", 0.5223, 0.5194, 0.9589], ["O", 0.0164, 0.489, 0.9577], ["O", 0.1737, 0.1776, 0.795], ["Lu", 0.6062, 0.9026, 0.8801], ["Lu", 0.6534, 0.1825, 0.6864], ["Lu", 0.9344, 0.6953, 0.8149], ["O", 0.946, 0.7118, 0.7276], ["Lu", 0.6745, 0.7005, 0.9339], ["O", 0.8695, 0.8803, 0.9033], ["Lu", 0.8961, 0.0774, 0.937], ["Lu", 0.8016, 0.0023, 0.6843], ["O", 0.8273, 0.6665, 0.6649], ["Lu", 0.9952, 0.8569, 0.6896], ["Lu", 0.6257, 0.1355, 0.9321]]}, "structure_after_r2scan": {"lattice_angstrom": [[9.567, 5.524, 0.0], [-9.567, 5.524, 0.0], [0.0, 0.0, 45.152]], "sites_fractional": [["Ga", 0.9957, 0.4985, 0.6154], ["Ga", 0.1644, 0.8383, 0.6243], ["Ga", 0.9989, 0.0054, 0.6225], ["Ga", 0.1664, 0.3368, 0.6253], ["Ga", 0.3354, 0.6685, 0.6143], ["Ga", 0.3286, 0.1577, 0.6192], ["Ga", 0.4995, 0.4946, 0.6211], ["Ga", 0.6645, 0.8328, 0.6209], ["Ga", 0.4971, 0.0027, 0.6216], ["Ga", 0.6695, 0.3368, 0.6231], ["Ga", 0.8325, 0.6691, 0.6241], ["Ga", 0.8264, 0.1651, 0.6204], ["N", 0.1653, 0.6675, 0.6083], ["N", 0.3285, 0.9919, 0.6056], ["N", 0.1646, 0.1728, 0.6075], ["N", 0.3322, 0.4995, 0.6074], ["N", 0.4992, 0.8362, 0.6064], ["N", 0.4997, 0.3287, 0.6071], ["N", 0.6651, 0.6644, 0.6076], ["N", 0.8305, 0.0001, 0.6065], ["N", 0.6629, 0.1693, 0.6064], ["N", 0.8336, 0.5051, 0.6068], ["N", 0.9981, 0.8357, 0.6083], ["N", 0.0006, 0.3338, 0.6081], ["Ga", 0.1663, 0.6688, 0.5632], ["Ga", 0.3328, 0.9987, 0.5636], ["Ga", 0.1657, 0.1672, 0.5646], ["Ga", 0.333, 0.4975, 0.5637], ["Ga", 0.5022, 0.8362, 0.5632], ["Ga", 0.5004, 0.3321, 0.5642], ["Ga", 0.6672, 0.6665, 0.5645], ["Ga", 0.8336, 0.9998, 0.564], ["Ga", 0.6657, 0.1673, 0.5641], ["Ga", 0.831, 0.5008, 0.5636], ["Ga", 0.9994, 0.8339, 0.5652], ["Ga", 0.0006, 0.3315, 0.5639], ["N", 0.0, 0.5, 0.5497], ["N", 0.1667, 0.8333, 0.5497], ["N", 0.0, 0.0, 0.5497], ["N", 0.1667, 0.3333, 0.5497], ["N", 0.3333, 0.6667, 0.5497], ["N", 0.3333, 0.1667, 0.5497], ["N", 0.5, 0.5, 0.5497], ["N", 0.6667, 0.8333, 0.5497], ["N", 0.5, 0.0, 0.5497], ["N", 0.6667, 0.3333, 0.5497], ["N", 0.8333, 0.6667, 0.5497], ["N", 0.8333, 0.1667, 0.5497], ["Ga", 0.0, 0.5, 0.5064], ["Ga", 0.1667, 0.8333, 0.5064], ["Ga", 0.0, 0.0, 0.5064], ["Ga", 0.1667, 0.3333, 0.5064], ["Ga", 0.3333, 0.6667, 0.5064], ["Ga", 0.3333, 0.1667, 0.5064], ["Ga", 0.5, 0.5, 0.5064], ["Ga", 0.6667, 0.8333, 0.5064], ["Ga", 0.5, 0.0, 0.5064], ["Ga", 0.6667, 0.3333, 0.5064], ["Ga", 0.8333, 0.6667, 0.5064], ["Ga", 0.8333, 0.1667, 0.5064], ["N", 0.1667, 0.6667, 0.4922], ["N", 0.3333, 1.0, 0.4922], ["N", 0.1667, 0.1667, 0.4922], ["N", 0.3333, 0.5, 0.4922], ["N", 0.5, 0.8333, 0.4922], ["N", 0.5, 0.3333, 0.4922], ["N", 0.6667, 0.6667, 0.4922], ["N", 0.8333, 1.0, 0.4922], ["N", 0.6667, 0.1667, 0.4922], ["N", 0.8333, 0.5, 0.4922], ["N", 0.0, 0.8333, 0.4922], ["N", 1.0, 0.3333, 0.4922], ["Ga", 0.1667, 0.6667, 0.4488], ["Ga", 0.3333, 1.0, 0.4488], ["Ga", 0.1667, 0.1667, 0.4488], ["Ga", 0.3333, 0.5, 0.4488], ["Ga", 0.5, 0.8333, 0.4488], ["Ga", 0.5, 0.3333, 0.4488], ["Ga", 0.6667, 0.6667, 0.4488], ["Ga", 0.8333, 1.0, 0.4488], ["Ga", 0.6667, 0.1667, 0.4488], ["Ga", 0.8333, 0.5, 0.4488], ["Ga", 0.0, 0.8333, 0.4488], ["Ga", 1.0, 0.3333, 0.4488], ["N", 0.0, 0.5, 0.4347], ["N", 0.1667, 0.8333, 0.4347], ["N", 0.0, 0.0, 0.4347], ["N", 0.1667, 0.3333, 0.4347], ["N", 0.3333, 0.6667, 0.4347], ["N", 0.3333, 0.1667, 0.4347], ["N", 0.5, 0.5, 0.4347], ["N", 0.6667, 0.8333, 0.4347], ["N", 0.5, 0.0, 0.4347], ["N", 0.6667, 0.3333, 0.4347], ["N", 0.8333, 0.6667, 0.4347], ["N", 0.8333, 0.1667, 0.4347], ["Ga", 0.0, 0.5, 0.3913], ["Ga", 0.1667, 0.8333, 0.3913], ["Ga", 0.0, 0.0, 0.3913], ["Ga", 0.1667, 0.3333, 0.3913], ["Ga", 0.3333, 0.6667, 0.3913], ["Ga", 0.3333, 0.1667, 0.3913], ["Ga", 0.5, 0.5, 0.3913], ["Ga", 0.6667, 0.8333, 0.3913], ["Ga", 0.5, 0.0, 0.3913], ["Ga", 0.6667, 0.3333, 0.3913], ["Ga", 0.8333, 0.6667, 0.3913], ["Ga", 0.8333, 0.1667, 0.3913], ["N", 0.1667, 0.6667, 0.3771], ["N", 0.3333, 1.0, 0.3771], ["N", 0.1667, 0.1667, 0.3771], ["N", 0.3333, 0.5, 0.3771], ["N", 0.5, 0.8333, 0.3771], ["N", 0.5, 0.3333, 0.3771], ["N", 0.6667, 0.6667, 0.3771], ["N", 0.8333, 1.0, 0.3771], ["N", 0.6667, 0.1667, 0.3771], ["N", 0.8333, 0.5, 0.3771], ["N", 0.0, 0.8333, 0.3771], ["N", 1.0, 0.3333, 0.3771], ["H", 0.3333, 1.0, 0.3546], ["H", 0.1667, 0.1667, 0.3546], ["H", 0.3333, 0.5, 0.3546], ["H", 0.5, 0.8333, 0.3546], ["H", 0.6667, 0.6667, 0.3546], ["H", 0.6667, 0.1667, 0.3546], ["H", 0.8333, 0.5, 0.3546], ["H", 0.0, 0.8333, 0.3546], ["H", 1.0, 0.3333, 0.3546], ["Ga", 0.0058, 0.4975, 0.9987], ["Ga", 0.1682, 0.8342, 0.0024], ["Ga", 0.0013, 0.9982, 0.0013], ["Ga", 0.1624, 0.3251, 0.9992], ["Ga", 0.3344, 0.6627, 0.9996], ["Ga", 0.3342, 0.1647, 0.0085], ["Ga", 0.5034, 0.505, 0.999], ["Ga", 0.6744, 0.8419, 0.9981], ["Ga", 0.5005, 0.998, 0.0013], ["Ga", 0.6691, 0.3318, 0.9978], ["Ga", 0.8388, 0.67, 0.9983], ["Ga", 0.8324, 0.1703, 0.0002], ["N", 0.1689, 0.6658, 0.0143], ["N", 0.3361, 0.9999, 0.0165], ["N", 0.1678, 0.1644, 0.0156], ["N", 0.3325, 0.4949, 0.0135], ["N", 0.5022, 0.8304, 0.0137], ["N", 0.5032, 0.3352, 0.0132], ["N", 0.6718, 0.6711, 0.0131], ["N", 0.8375, 0.0054, 0.0147], ["N", 0.6649, 0.1676, 0.0147], ["N", 0.8359, 0.4996, 0.0121], ["N", 0.0005, 0.832, 0.0153], ["N", 0.001, 0.3324, 0.0148], ["Ga", 0.1667, 0.6655, 0.0573], ["Ga", 0.3338, 0.9984, 0.0592], ["Ga", 0.1648, 0.1667, 0.0587], ["Ga", 0.333, 0.4992, 0.0568], ["Ga", 0.5006, 0.8322, 0.057], ["Ga", 0.503, 0.3361, 0.0577], ["Ga", 0.6683, 0.6685, 0.0565], ["Ga", 0.8331, 0.0007, 0.0573], ["Ga", 0.6669, 0.1672, 0.0574], ["Ga", 0.8343, 0.5005, 0.0562], ["Ga", 0.9992, 0.8326, 0.0578], ["Ga", 0.9998, 0.3333, 0.0573], ["N", 0.0, 0.5, 0.0717], ["N", 0.1667, 0.8333, 0.0717], ["N", 0.0, 0.0, 0.0717], ["N", 0.1667, 0.3333, 0.0717], ["N", 0.3333, 0.6667, 0.0717], ["N", 0.3333, 0.1667, 0.0717], ["N", 0.5, 0.5, 0.0717], ["N", 0.6667, 0.8333, 0.0717], ["N", 0.5, 0.0, 0.0717], ["N", 0.6667, 0.3333, 0.0717], ["N", 0.8333, 0.6667, 0.0717], ["N", 0.8333, 0.1667, 0.0717], ["Ga", 0.0, 0.5, 0.115], ["Ga", 0.1667, 0.8333, 0.115], ["Ga", 0.0, 0.0, 0.115], ["Ga", 0.1667, 0.3333, 0.115], ["Ga", 0.3333, 0.6667, 0.115], ["Ga", 0.3333, 0.1667, 0.115], ["Ga", 0.5, 0.5, 0.115], ["Ga", 0.6667, 0.8333, 0.115], ["Ga", 0.5, 0.0, 0.115], ["Ga", 0.6667, 0.3333, 0.115], ["Ga", 0.8333, 0.6667, 0.115], ["Ga", 0.8333, 0.1667, 0.115], ["N", 0.1667, 0.6667, 0.1292], ["N", 0.3333, 1.0, 0.1292], ["N", 0.1667, 0.1667, 0.1292], ["N", 0.3333, 0.5, 0.1292], ["N", 0.5, 0.8333, 0.1292], ["N", 0.5, 0.3333, 0.1292], ["N", 0.6667, 0.6667, 0.1292], ["N", 0.8333, 1.0, 0.1292], ["N", 0.6667, 0.1667, 0.1292], ["N", 0.8333, 0.5, 0.1292], ["N", 0.0, 0.8333, 0.1292], ["N", 1.0, 0.3333, 0.1292], ["Ga", 0.1667, 0.6667, 0.1726], ["Ga", 0.3333, 1.0, 0.1726], ["Ga", 0.1667, 0.1667, 0.1726], ["Ga", 0.3333, 0.5, 0.1726], ["Ga", 0.5, 0.8333, 0.1726], ["Ga", 0.5, 0.3333, 0.1726], ["Ga", 0.6667, 0.6667, 0.1726], ["Ga", 0.8333, 1.0, 0.1726], ["Ga", 0.6667, 0.1667, 0.1726], ["Ga", 0.8333, 0.5, 0.1726], ["Ga", 0.0, 0.8333, 0.1726], ["Ga", 1.0, 0.3333, 0.1726], ["N", 0.0, 0.5, 0.1867], ["N", 0.1667, 0.8333, 0.1867], ["N", 0.0, 0.0, 0.1867], ["N", 0.1667, 0.3333, 0.1867], ["N", 0.3333, 0.6667, 0.1867], ["N", 0.3333, 0.1667, 0.1867], ["N", 0.5, 0.5, 0.1867], ["N", 0.6667, 0.8333, 0.1867], ["N", 0.5, 0.0, 0.1867], ["N", 0.6667, 0.3333, 0.1867], ["N", 0.8333, 0.6667, 0.1867], ["N", 0.8333, 0.1667, 0.1867], ["Ga", 0.0, 0.5, 0.2301], ["Ga", 0.1667, 0.8333, 0.2301], ["Ga", 0.0, 0.0, 0.2301], ["Ga", 0.1667, 0.3333, 0.2301], ["Ga", 0.3333, 0.6667, 0.2301], ["Ga", 0.3333, 0.1667, 0.2301], ["Ga", 0.5, 0.5, 0.2301], ["Ga", 0.6667, 0.8333, 0.2301], ["Ga", 0.5, 0.0, 0.2301], ["Ga", 0.6667, 0.3333, 0.2301], ["Ga", 0.8333, 0.6667, 0.2301], ["Ga", 0.8333, 0.1667, 0.2301], ["N", 0.1667, 0.6667, 0.2443], ["N", 0.3333, 1.0, 0.2443], ["N", 0.1667, 0.1667, 0.2443], ["N", 0.3333, 0.5, 0.2443], ["N", 0.5, 0.8333, 0.2443], ["N", 0.5, 0.3333, 0.2443], ["N", 0.6667, 0.6667, 0.2443], ["N", 0.8333, 1.0, 0.2443], ["N", 0.6667, 0.1667, 0.2443], ["N", 0.8333, 0.5, 0.2443], ["N", 0.0, 0.8333, 0.2443], ["N", 1.0, 0.3333, 0.2443], ["H", 0.3333, 1.0, 0.2669], ["H", 0.1667, 0.1667, 0.2669], ["H", 0.3333, 0.5, 0.2669], ["H", 0.5, 0.8333, 0.2669], ["H", 0.6667, 0.6667, 0.2669], ["H", 0.6667, 0.1667, 0.2669], ["H", 0.8333, 0.5, 0.2669], ["H", 0.0, 0.8333, 0.2669], ["H", 1.0, 0.3333, 0.2669], ["Lu", 0.899, 0.2378, 0.8703], ["Lu", 0.5787, 0.6734, 0.8056], ["O", 0.7176, 0.3637, 0.6622], ["O", 0.8799, 0.6672, 0.8616], ["O", 0.7089, 0.8696, 0.9581], ["O", 0.779, 0.174, 0.7875], ["O", 0.9579, 0.481, 0.769], ["O", 0.6435, 0.8243, 0.6606], ["Ti", 0.6397, 0.0698, 0.8226], ["O", 0.5144, 0.2476, 0.7677], ["O", 0.7562, 0.0825, 0.9019], ["Lu", 0.7017, 0.4242, 0.8671], ["O", 0.526, 0.4474, 0.8522], ["Lu", 0.3227, 0.9708, 0.6926], ["O", 0.8075, 0.1688, 0.9601], ["O", 0.7456, 0.4572, 0.8185], ["Lu", 0.3163, 0.8142, 0.9368], ["O", 0.2224, 0.5508, 0.8902], ["O", 0.7745, 0.6949, 0.7935], ["O", 0.4758, 0.9736, 0.724], ["O", 0.2787, 0.6567, 0.7757], ["Ti", 0.8499, 0.8147, 0.8633], ["Lu", 0.2006, 0.0181, 0.8193], ["Ti", 0.201, 0.1894, 0.8942], ["O", 0.2325, 0.0557, 0.9114], ["O", 0.4277, 0.6277, 0.7096], ["O", 0.4794, 0.9879, 0.9615], ["Lu", 0.6014, 0.1137, 0.7561], ["O", 0.4877, 0.4669, 0.6608], ["O", 0.4727, 0.2093, 0.7008], ["Lu", 0.0505, 0.8725, 0.9324], ["O", 0.6611, 0.3262, 0.9563], ["O", 0.0274, 0.301, 0.8253], ["O", 0.1343, 0.2874, 0.9599], ["O", 0.488, 0.0072, 0.6614], ["O", 0.2172, 0.853, 0.8525], ["O", 0.0547, 0.5779, 0.827], ["O", 0.942, 0.0179, 0.7627], ["Lu", 0.5124, 0.3586, 0.9282], ["Lu", 0.2335, 0.4583, 0.7956], ["Lu", 0.4106, 0.5424, 0.8719], ["O", 0.612, 0.7798, 0.7653], ["O", 0.4276, 0.4665, 0.7925], ["Lu", 0.8264, 0.5131, 0.6994], ["O", 0.5068, 0.9591, 0.7911], ["Lu", 0.3179, 0.7919, 0.8154], ["O", 0.1681, 0.0218, 0.7152], ["O", 0.4987, 0.9382, 0.847], ["O", 0.0787, 0.7047, 0.9152], ["O", 0.9717, 0.9218, 0.8328], ["Lu", 0.9126, 0.3097, 0.7393], ["Lu", 0.0975, 0.6311, 0.8727], ["O", 0.0395, 0.2021, 0.8994], ["Lu", 0.887, 0.3824, 0.8096], ["Lu", 0.5109, 0.342, 0.8102], ["O", 0.3374, 0.3676, 0.9057], ["Lu", 0.88, 0.5211, 0.9317], ["O", 0.189, 0.8635, 0.9631], ["O", 0.1258, 0.3488, 0.7451], ["O", 0.7637, 0.11, 0.7201], ["O", 0.7128, 0.3171, 0.7274], ["Lu", 0.4377, 0.7741, 0.7411], ["O", 0.1899, 0.3662, 0.6661], ["O", 0.6467, 0.519, 0.7201], ["Lu", 0.158, 0.162, 0.748], ["O", 0.6931, 0.5216, 0.9097], ["Lu", 0.6062, 0.6465, 0.6887], ["O", 0.2894, 0.1101, 0.6575], ["Lu", 0.0994, 0.6832, 0.7523], ["O", 0.009, 0.9955, 0.9613], ["O", 0.3551, 0.3249, 0.7283], ["O", 0.8608, 0.6833, 0.9569], ["Ti", 0.5298, 0.3357, 0.7318], ["O", 0.2373, 0.7127, 0.7176], ["Lu", 0.8113, 0.8027, 0.7529], ["O", 0.8995, 0.4264, 0.8889], ["O", 0.4613, 0.9423, 0.904], ["O", 0.4247, 0.1321, 0.8279], ["O", 0.7214, 0.2359, 0.8449], ["O", 0.6752, 0.7612, 0.8512], ["Lu", 0.9472, 0.0907, 0.8064], ["O", 0.5326, 0.7008, 0.9023], ["Lu", 0.3272, 0.2817, 0.6819], ["Lu", 0.3888, 0.0467, 0.8732], ["O", 0.774, 0.0337, 0.8396], ["O", 0.7941, 0.8271, 0.7076], ["O", 0.5554, 0.233, 0.8976], ["O", 0.3696, 0.6268, 0.8304], ["O", 0.8061, 0.1599, 0.6597], ["Lu", 0.1814, 0.4612, 0.9342], ["O", 0.3194, 0.6464, 0.9587], ["O", 0.9896, 0.4575, 0.705], ["O", 0.1409, 0.8269, 0.7912], ["O", 0.9768, 0.0053, 0.6625], ["O", 0.1476, 0.8198, 0.6643], ["Lu", 0.2036, 0.5014, 0.705], ["O", 0.2272, 0.1544, 0.858], ["O", 0.5249, 0.5147, 0.9588], ["O", 0.0168, 0.4836, 0.958], ["O", 0.1761, 0.1707, 0.795], ["Lu", 0.6094, 0.8951, 0.8797], ["Lu", 0.6519, 0.1755, 0.6869], ["Lu", 0.9351, 0.6841, 0.8149], ["O", 0.9467, 0.7087, 0.7278], ["Lu", 0.676, 0.6949, 0.933], ["O", 0.8687, 0.8699, 0.9032], ["Lu", 0.8983, 0.0718, 0.9367], ["Lu", 0.8028, 0.998, 0.6849], ["O", 0.8284, 0.6629, 0.6648], ["Lu", 0.9969, 0.8533, 0.6897], ["Lu", 0.6277, 0.1297, 0.9315]]}, "definitions": "The barrier for holes is the channel's valence edge less the insulator's, and that for electrons is the insulator's conduction edge less the channel's. By our own rule, the glass's valence edge passes over one filled level for every 20 anions, which in oxides usually puts it 0.2 to 0.7 eV under the highest, and with nitrogen can put it further. Its conduction edge passes over up to as many empty levels that are spread over fewer than ten atoms.", "run_times": ["r²SCAN and HSE06 on the channel's crystal (4 atoms): 11 s on 16 vCPUs (Intel Xeon).", "melt, quench and vibrations of the glass with PET-MAD, 6 runs (102 atoms): 1,221 to 1,552 s each on 4 vCPUs (AMD EPYC, Intel Xeon).", "r²SCAN relaxation of the glass in the DFT code, 6 runs (102 atoms): 172 to 1,055 s each on 16 vCPUs (AMD EPYC, Intel Xeon).", "levels of the glass in the DFT code, once with HSE06 and twice with dielectric-dependent PBE0, 6 runs (102 atoms): 502 to 1,461 s each on 16 vCPUs (AMD EPYC, Intel Xeon).", "melt and quench of the insulator on the channel with PET-MAD, 10 runs (279 atoms): 645 to 2,019 s each on 16 vCPUs (AMD EPYC, Intel Xeon).", "r²SCAN relaxation of the stack in the DFT code, 10 runs (369 atoms): 510 to 1,086 s each on 16 vCPUs (AMD EPYC, Intel Xeon)."]}